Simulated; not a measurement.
{"formula": "Sc4Zr", "space_group": "I4/m", "property": "magnetic moments under pressure", "method": {"name": "r²SCAN, from cells of slightly less and more volume with the shape and atoms relaxed, at 0 K", "program": "dft", "known_error": "In our tests of r²SCAN on three strongly magnetic metals, the net moment's fall with pressure was within 12% of the measured one in two of them, but three times too small in YFe₂, and in 29 crystals whose d ln m/d ln V was 1 or more, another meta-GGA found no magnetic order in half, and typically differed by a factor of two in the rest."}, "caution": "The crystal's structure or ground state is in some doubt; see the notes after the results.", "structure": {"cell": {"a": 7.298, "c": 4.593}, "sites": [["Sc", "8h", 0.2059, 0.3979, 0], ["Zr", "2a", 0, 0, 0]], "relaxed_in": "r²SCAN", "starting_structure": "a calculated one from the Alexandria database"}, "values": {"log_moment_slope_with_log_volume": 15.0, "hydrostatic_bulk_modulus_GPa": 54.8}, "ground_state": {"method": "r²SCAN", "program": "dft", "energy_above_hull_meV_per_atom": 75, "magnetic_order": "ferrimagnetic", "kind_of_order_is_decided_in_this_method": false}, "notes_on_the_results": {"notes": ["With 2% less and more volume (steps of 0.02 in ln V), and the shape and atoms relaxed, in the same magnetic order, the pressure changes by +1.13 and −1.06 GPa, which is a bulk modulus of 54.8 GPa. Each 1% of volume changes a by 0.33% and c by 0.33%.", "The integral of the spin density's size, which is 0.30 μB per atom, changes by −33.27% when squeezed and by +26.64% when stretched, so d ln m/d ln V is 14.98. The net moment changes by +0.019 and −0.058 μB per formula unit.", "The remaining notes are on the crystal's structure and ground state.", "The magnetic order is undecided, since the lowest states are too close to rank with confidence. DFT often gives a metal weak moments that the real one lacks, so this one's may not be real."]}, "run_times": {"this_property": ["r²SCAN relaxation in a fixed cell, 9 runs (5 atoms, 768 k-points, spin-polarised): from 17 s (1 step) to 2.2 min (3 steps) on 16 vCPUs, summing to 4.8 min."]}}